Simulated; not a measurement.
{"formula": "BiAl2Te4", "space_group": "I4/m", "property": "effective masses", "method": {"name": "r²SCAN+rVV10 without spin–orbit coupling or phonons, as the bare bands' conductivity masses, averaged over each edge's carriers at 300 K", "program": "The DFT code and BoltzTraP2 26.3.1", "known_error": "We have no test on magnets, whose masses depend strongly on the functional."}, "notes": ["A carrier's mass is the harmonic mean over directions.", "The distance to the next band is the least at one k-point, among the states within 0.1 eV of the edge.", "The masses are averaged over magnetic domains.", "The moments are held in their order, which a real crystal may have lost at 300 K. Another order, even of nearly the same energy, can halve or double a heavy mass.", "The remaining notes are on the crystal's structure and ground state.", "The ground state's two gaps alone don't show whether spin–orbit coupling has inverted the bands.", "Without spin–orbit coupling, the gap in r²SCAN+rVV10 of a compound of Pb, Bi or Po can be far wider than the real one, as it is in PbTe and Bi₂Te₃.", "With spin–orbit coupling a gap in r²SCAN+rVV10 is usually too narrow, unless the bands are inverted, so it needn't be nearer the real one than the gap without.", "r²SCAN+rVV10 can choose the wrong magnetic order, or give one to a crystal that really has none."], "caution": "Some of these results are doubtful; see the notes after them.", "structure": {"cell": {"a": 8.258, "c": 6.788}, "sites": [["Bi", "2a", 0, 0, 0], ["Al", "4d", 0, 0.5, 0.25], ["Te", "8h", 0.1828, 0.3371, 0]], "relaxed_in": "r²SCAN+rVV10", "starting_structure": "a calculated one from the Alexandria database"}, "values": {"electron_mass_mₑ": 0.99, "electron_masses_by_direction_mₑ": {"in the ab plane": 0.95, "along c": 1.1}, "electron_density_of_states_mass_mₑ": 2.0, "effective_density_of_conduction_states_at_300_K_per_cm3": 7.2e+19, "distance_to_the_next_conduction_band_of_its_spin_eV": 1.11, "hole_mass_mₑ": 0.8, "hole_masses_by_direction_mₑ": {"in the ab plane": 0.64, "along c": 1.6}, "hole_density_of_states_mass_mₑ": 2.2, "effective_density_of_valence_states_at_300_K_per_cm3": 7.9e+19, "distance_to_the_next_valence_band_of_its_spin_eV": 0.08}, "ground_state": {"method": "r²SCAN+rVV10", "program": "dft", "energy_above_hull_meV_per_atom": 85, "magnetic_order": "antiferromagnetic"}, "notes_on_the_results": {"notes": ["Spin–orbit coupling, which is left out, takes much of r²SCAN+rVV10's gap, so the real masses may be far from these, and even several times lighter.", "The magnetic cell is twice as large as the crystal's primitive cell. That folds the bands, so the next band can be the same one, brought from another wavevector.", "The remaining notes are on the crystal's structure and ground state.", "The crystal lies 85 meV per atom above another structure of this formula, one built by analogy with a form of BiAl₂Se₄, in space group P4/nnc.", "A non-collinear magnetic order, of which none was calculated, is likely to be lower."]}, "run_times": {"this_property": ["r²SCAN+rVV10 single point with band energies, 7 runs (14 atoms, 108 k-points, spin-polarised): from 32 s (bands at 1 k-point) to 3.9 min (bands at 320 k-points) on 16 vCPUs (Intel Xeon), summing to 9.9 min.", "BoltzTraP2, band interpolation and Boltzmann transport (14 atoms, 10 bands, 619 irreducible k-points): 26 s on 4 vCPUs (Intel Xeon).", "Together these used 2.7 vCPU-hours."]}}